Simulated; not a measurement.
{"series": "Si–Si + a free H atom → Si• + H–Si, or a bridge of H, at the vacancy that O153 leaves in a stack of SiO₂ on Si(001) (model 3), and in stacks of the same bonding, by the channel's share of Ge", "what_changes": "the channel's share of Ge", "about": "These values are gathered from the members' own records, and the series may have further members that aren't given here. A pair of members is compared in the methods that have both. The methods disagree on it if two put it in opposite orders, each by more than any stated margin, and it's otherwise too close to tell if one is within that margin. Signs are counted likewise. A percentage is null where the mean size is within the margin. Agreement between methods doesn't show that they're right.", "quantities": [{"quantity": "the barrier from the start, in eV", "methods_and_checks": [{"for": ["0%: a vacancy of O, with Si"], "about": "Plane-wave PAW DFT, with waves that fade out about a cutoff of 510 eV and end at 561, the one k-point (¼, ¼, ¼) and 0.01 eV of Gaussian smearing. A learned potential proposed each route, and r²SCAN and HSE06 each relaxed its ends and its elastic band, unless a member's note says otherwise. The other hybrids are single points on HSE06's path, and the other functionals on r²SCAN's. Each member has its own lowest route, so the partner atoms can differ, as well as what the series changes. A route has a start and an end. Each is this route's own local minimum, with the reactants or the products side by side, and their lowest form can lie well under it. A site alone was relaxed once from the clean stack's structure, with no search for lower forms. Against 10 measured activation energies of H₂'s reaction with dangling bonds and of the H's loss, with zero-point terms, HSE06 was 0.35 eV off on average (16% of their size). That missed our marks, but beat predicting no change between like cases. The others' mean misses were: HISS 0.36 eV (17%), r²SCAN 0.39 eV (18%). At the Si and Ge of a channel, its barriers counted from H₂ in the gas were on average 0.33 eV too low (21%), and its energies to free an H atom 0.48 eV too high (18%). Some of the measured barriers count from H₂ dissolved in the oxide, which could move that first error by 0.1 eV (6%) either way. Those are all in Si, SiGe, SiC or SiO₂, and no other material's, passivant's or step's energy was checked. On SiO₂ on Si(001) (model 3): The disorder of so small a cell leaves a built-in field of about 0.5 V/nm in the film, in HSE06, which shifts its levels with depth."}, {"for": ["25%: a vacancy of O, with Si₀.₇₅Ge₀.₂₅"], "about": "Plane-wave PAW DFT, with waves that fade out about a cutoff of 510 eV and end at 561, the one k-point (¼, ¼, ¼) and 0.01 eV of Gaussian smearing. A learned potential proposed each route, and r²SCAN and HSE06 each relaxed its ends and its elastic band, unless a member's note says otherwise. The other hybrids are single points on HSE06's path, and the other functionals on r²SCAN's. Each member has its own lowest route, so the partner atoms can differ, as well as what the series changes. A route has a start and an end. Each is this route's own local minimum, with the reactants or the products side by side, and their lowest form can lie well under it. A site alone was relaxed once from the clean stack's structure, with no search for lower forms. Against 10 measured activation energies of H₂'s reaction with dangling bonds and of the H's loss, with zero-point terms, HSE06 was 0.35 eV off on average (16% of their size). That missed our marks, but beat predicting no change between like cases. The others' mean misses were: HISS 0.36 eV (17%), r²SCAN 0.39 eV (18%). At the Si and Ge of a channel, its barriers counted from H₂ in the gas were on average 0.33 eV too low (21%), and its energies to free an H atom 0.48 eV too high (18%). Some of the measured barriers count from H₂ dissolved in the oxide, which could move that first error by 0.1 eV (6%) either way. Those are all in Si, SiGe, SiC or SiO₂, and no other material's, passivant's or step's energy was checked. On SiO₂ on strained Si₀.₇₅Ge₀.₂₅(001): The disorder of so small a cell leaves a built-in field of about 0.5 V/nm in the film, in HSE06, which shifts its levels with depth. The alloy's order has two planes of pure Si and two of half Ge in turn, which a trend with depth will follow. The three planes beside interface 2 have no Ge."}, {"for": ["50%: a vacancy of O, with Si₀.₅Ge₀.₅"], "about": "Plane-wave PAW DFT, with waves that fade out about a cutoff of 510 eV and end at 561, the one k-point (¼, ¼, ¼) and 0.01 eV of Gaussian smearing. A learned potential proposed each route, and r²SCAN and HSE06 each relaxed its ends and its elastic band, unless a member's note says otherwise. The other hybrids are single points on HSE06's path, and the other functionals on r²SCAN's. Each member has its own lowest route, so the partner atoms can differ, as well as what the series changes. A route has a start and an end. Each is this route's own local minimum, with the reactants or the products side by side, and their lowest form can lie well under it. A site alone was relaxed once from the clean stack's structure, with no search for lower forms. Against 10 measured activation energies of H₂'s reaction with dangling bonds and of the H's loss, with zero-point terms, HSE06 was 0.35 eV off on average (16% of their size). That missed our marks, but beat predicting no change between like cases. The others' mean misses were: HISS 0.36 eV (17%), r²SCAN 0.39 eV (18%). At the Si and Ge of a channel, its barriers counted from H₂ in the gas were on average 0.33 eV too low (21%), and its energies to free an H atom 0.48 eV too high (18%). Some of the measured barriers count from H₂ dissolved in the oxide, which could move that first error by 0.1 eV (6%) either way. Those are all in Si, SiGe, SiC or SiO₂, and no other material's, passivant's or step's energy was checked. On SiO₂ on strained Si₀.₅Ge₀.₅(001): The disorder of so small a cell leaves a built-in field of about 0.5 V/nm in the film, in HSE06, which shifts its levels with depth."}], "members": [{"member": "0%: a vacancy of O, with Si", "note": "In r²SCAN the start lies under 0.03 eV below the top, and so is hardly a minimum.", "HSE06": 0.04, "HISS": 0.05, "LC-ωPBE": 0.05, "r²SCAN": 0.0, "r²SCAN+rVV10": 0.01, "RPBE": 0.03}, {"member": "25%: a vacancy of O, with Si₀.₇₅Ge₀.₂₅", "note": "In HSE06 an atom over 5 Å away moves by over 0.4 Å between the ends, so the energies may include a change in the stack itself. In r²SCAN the start lies under 0.03 eV below the top, and so is hardly a minimum.", "HSE06": 0.04, "HISS": 0.05, "LC-ωPBE": 0.05, "r²SCAN": 0.0, "r²SCAN+rVV10": 0.01, "RPBE": 0.04}, {"member": "50%: a vacancy of O, with Si₀.₅Ge₀.₅", "note": "In r²SCAN the start lies under 0.03 eV below the top, and so is hardly a minimum.", "HSE06": 0.04, "HISS": 0.05, "LC-ωPBE": 0.05, "r²SCAN": 0.0, "r²SCAN+rVV10": 0.01, "RPBE": 0.04}], "agreement": {"margin": 0.05, "all methods": {"on_each_member's_sign": {"agree": 0, "disagree": 0, "too_close_to_tell": 3}, "on_each_pair's_order": {"agree": 0, "disagree": 0, "too_close_to_tell": 3}}, "HISS against HSE06": {"on_each_member's_sign": {"agree": 0, "disagree": 0, "too_close_to_tell": 3}, "on_each_pair's_order": {"agree": 0, "disagree": 0, "too_close_to_tell": 3}, "mean_difference": 0.01, "mean_absolute_difference_as_percent_of_the_mean_size": null, "mean_absolute_difference_in_changes_between_members_as_percent_of_their_mean_size": null}, "LC-ωPBE against HSE06": {"on_each_member's_sign": {"agree": 0, "disagree": 0, "too_close_to_tell": 3}, "on_each_pair's_order": {"agree": 0, "disagree": 0, "too_close_to_tell": 3}, "mean_difference": 0.01, "mean_absolute_difference_as_percent_of_the_mean_size": null, "mean_absolute_difference_in_changes_between_members_as_percent_of_their_mean_size": null}, "r²SCAN against HSE06": {"on_each_member's_sign": {"agree": 0, "disagree": 0, "too_close_to_tell": 3}, "on_each_pair's_order": {"agree": 0, "disagree": 0, "too_close_to_tell": 3}, "mean_difference": -0.04, "mean_absolute_difference_as_percent_of_the_mean_size": null, "mean_absolute_difference_in_changes_between_members_as_percent_of_their_mean_size": null}, "r²SCAN+rVV10 against HSE06": {"on_each_member's_sign": {"agree": 0, "disagree": 0, "too_close_to_tell": 3}, "on_each_pair's_order": {"agree": 0, "disagree": 0, "too_close_to_tell": 3}, "mean_difference": -0.03, "mean_absolute_difference_as_percent_of_the_mean_size": null, "mean_absolute_difference_in_changes_between_members_as_percent_of_their_mean_size": null}, "RPBE against HSE06": {"on_each_member's_sign": {"agree": 0, "disagree": 0, "too_close_to_tell": 3}, "on_each_pair's_order": {"agree": 0, "disagree": 0, "too_close_to_tell": 3}, "mean_difference": -0.00333, "mean_absolute_difference_as_percent_of_the_mean_size": null, "mean_absolute_difference_in_changes_between_members_as_percent_of_their_mean_size": null}}}, {"quantity": "the reverse barrier, in eV", "methods_and_checks": [{"for": ["0%: a vacancy of O, with Si"], "about": "Plane-wave PAW DFT, with waves that fade out about a cutoff of 510 eV and end at 561, the one k-point (¼, ¼, ¼) and 0.01 eV of Gaussian smearing. A learned potential proposed each route, and r²SCAN and HSE06 each relaxed its ends and its elastic band, unless a member's note says otherwise. The other hybrids are single points on HSE06's path, and the other functionals on r²SCAN's. Each member has its own lowest route, so the partner atoms can differ, as well as what the series changes. A route has a start and an end. Each is this route's own local minimum, with the reactants or the products side by side, and their lowest form can lie well under it. A site alone was relaxed once from the clean stack's structure, with no search for lower forms. Against 10 measured activation energies of H₂'s reaction with dangling bonds and of the H's loss, with zero-point terms, HSE06 was 0.35 eV off on average (16% of their size). That missed our marks, but beat predicting no change between like cases. The others' mean misses were: HISS 0.36 eV (17%), r²SCAN 0.39 eV (18%). At the Si and Ge of a channel, its barriers counted from H₂ in the gas were on average 0.33 eV too low (21%), and its energies to free an H atom 0.48 eV too high (18%). Some of the measured barriers count from H₂ dissolved in the oxide, which could move that first error by 0.1 eV (6%) either way. Those are all in Si, SiGe, SiC or SiO₂, and no other material's, passivant's or step's energy was checked. On SiO₂ on Si(001) (model 3): The disorder of so small a cell leaves a built-in field of about 0.5 V/nm in the film, in HSE06, which shifts its levels with depth."}, {"for": ["25%: a vacancy of O, with Si₀.₇₅Ge₀.₂₅"], "about": "Plane-wave PAW DFT, with waves that fade out about a cutoff of 510 eV and end at 561, the one k-point (¼, ¼, ¼) and 0.01 eV of Gaussian smearing. A learned potential proposed each route, and r²SCAN and HSE06 each relaxed its ends and its elastic band, unless a member's note says otherwise. The other hybrids are single points on HSE06's path, and the other functionals on r²SCAN's. Each member has its own lowest route, so the partner atoms can differ, as well as what the series changes. A route has a start and an end. Each is this route's own local minimum, with the reactants or the products side by side, and their lowest form can lie well under it. A site alone was relaxed once from the clean stack's structure, with no search for lower forms. Against 10 measured activation energies of H₂'s reaction with dangling bonds and of the H's loss, with zero-point terms, HSE06 was 0.35 eV off on average (16% of their size). That missed our marks, but beat predicting no change between like cases. The others' mean misses were: HISS 0.36 eV (17%), r²SCAN 0.39 eV (18%). At the Si and Ge of a channel, its barriers counted from H₂ in the gas were on average 0.33 eV too low (21%), and its energies to free an H atom 0.48 eV too high (18%). Some of the measured barriers count from H₂ dissolved in the oxide, which could move that first error by 0.1 eV (6%) either way. Those are all in Si, SiGe, SiC or SiO₂, and no other material's, passivant's or step's energy was checked. On SiO₂ on strained Si₀.₇₅Ge₀.₂₅(001): The disorder of so small a cell leaves a built-in field of about 0.5 V/nm in the film, in HSE06, which shifts its levels with depth. The alloy's order has two planes of pure Si and two of half Ge in turn, which a trend with depth will follow. The three planes beside interface 2 have no Ge."}, {"for": ["50%: a vacancy of O, with Si₀.₅Ge₀.₅"], "about": "Plane-wave PAW DFT, with waves that fade out about a cutoff of 510 eV and end at 561, the one k-point (¼, ¼, ¼) and 0.01 eV of Gaussian smearing. A learned potential proposed each route, and r²SCAN and HSE06 each relaxed its ends and its elastic band, unless a member's note says otherwise. The other hybrids are single points on HSE06's path, and the other functionals on r²SCAN's. Each member has its own lowest route, so the partner atoms can differ, as well as what the series changes. A route has a start and an end. Each is this route's own local minimum, with the reactants or the products side by side, and their lowest form can lie well under it. A site alone was relaxed once from the clean stack's structure, with no search for lower forms. Against 10 measured activation energies of H₂'s reaction with dangling bonds and of the H's loss, with zero-point terms, HSE06 was 0.35 eV off on average (16% of their size). That missed our marks, but beat predicting no change between like cases. The others' mean misses were: HISS 0.36 eV (17%), r²SCAN 0.39 eV (18%). At the Si and Ge of a channel, its barriers counted from H₂ in the gas were on average 0.33 eV too low (21%), and its energies to free an H atom 0.48 eV too high (18%). Some of the measured barriers count from H₂ dissolved in the oxide, which could move that first error by 0.1 eV (6%) either way. Those are all in Si, SiGe, SiC or SiO₂, and no other material's, passivant's or step's energy was checked. On SiO₂ on strained Si₀.₅Ge₀.₅(001): The disorder of so small a cell leaves a built-in field of about 0.5 V/nm in the film, in HSE06, which shifts its levels with depth."}], "members": [{"member": "0%: a vacancy of O, with Si", "note": "In r²SCAN the start lies under 0.03 eV below the top, and so is hardly a minimum.", "HSE06": 1.86, "HISS": 2.14, "LC-ωPBE": 2.25, "r²SCAN": 1.76, "r²SCAN+rVV10": 1.7, "RPBE": 1.26}, {"member": "25%: a vacancy of O, with Si₀.₇₅Ge₀.₂₅", "note": "In HSE06 an atom over 5 Å away moves by over 0.4 Å between the ends, so the energies may include a change in the stack itself. In r²SCAN the start lies under 0.03 eV below the top, and so is hardly a minimum.", "HSE06": 1.78, "HISS": 2.09, "LC-ωPBE": 2.26, "r²SCAN": 1.71, "r²SCAN+rVV10": 1.65, "RPBE": 1.13}, {"member": "50%: a vacancy of O, with Si₀.₅Ge₀.₅", "note": "In r²SCAN the start lies under 0.03 eV below the top, and so is hardly a minimum.", "HSE06": 1.75, "HISS": 2.1, "LC-ωPBE": 2.33, "r²SCAN": 1.71, "r²SCAN+rVV10": 1.66, "RPBE": 1.06}], "agreement": {"margin": 0.05, "all methods": {"on_each_member's_sign": {"agree": 3, "disagree": 0}, "on_each_pair's_order": {"agree": 0, "disagree": 2, "too_close_to_tell": 1}}, "HISS against HSE06": {"on_each_member's_sign": {"agree": 3, "disagree": 0}, "on_each_pair's_order": {"agree": 0, "disagree": 0, "too_close_to_tell": 3}, "mean_difference": 0.313, "mean_absolute_difference_as_percent_of_the_mean_size": 17.4, "mean_absolute_difference_in_changes_between_members_as_percent_of_their_mean_size": 63.6}, "LC-ωPBE against HSE06": {"on_each_member's_sign": {"agree": 3, "disagree": 0}, "on_each_pair's_order": {"agree": 0, "disagree": 1, "too_close_to_tell": 2}, "mean_difference": 0.483, "mean_absolute_difference_as_percent_of_the_mean_size": 26.9, "mean_absolute_difference_in_changes_between_members_as_percent_of_their_mean_size": 172.7}, "r²SCAN against HSE06": {"on_each_member's_sign": {"agree": 3, "disagree": 0}, "on_each_pair's_order": {"agree": 0, "disagree": 0, "too_close_to_tell": 3}, "mean_difference": -0.07, "mean_absolute_difference_as_percent_of_the_mean_size": 3.9, "mean_absolute_difference_in_changes_between_members_as_percent_of_their_mean_size": 54.5}, "r²SCAN+rVV10 against HSE06": {"on_each_member's_sign": {"agree": 3, "disagree": 0}, "on_each_pair's_order": {"agree": 0, "disagree": 0, "too_close_to_tell": 3}, "mean_difference": -0.127, "mean_absolute_difference_as_percent_of_the_mean_size": 7.1, "mean_absolute_difference_in_changes_between_members_as_percent_of_their_mean_size": 63.6}, "RPBE against HSE06": {"on_each_member's_sign": {"agree": 3, "disagree": 0}, "on_each_pair's_order": {"agree": 2, "disagree": 0, "too_close_to_tell": 1}, "mean_difference": -0.647, "mean_absolute_difference_as_percent_of_the_mean_size": 36.0, "mean_absolute_difference_in_changes_between_members_as_percent_of_their_mean_size": 81.8}}}, {"quantity": "the reaction energy, in eV", "methods_and_checks": [{"for": ["0%: a vacancy of O, with Si"], "about": "Plane-wave PAW DFT, with waves that fade out about a cutoff of 510 eV and end at 561, the one k-point (¼, ¼, ¼) and 0.01 eV of Gaussian smearing. A learned potential proposed each route, and r²SCAN and HSE06 each relaxed its ends and its elastic band, unless a member's note says otherwise. The other hybrids are single points on HSE06's path, and the other functionals on r²SCAN's. Each member has its own lowest route, so the partner atoms can differ, as well as what the series changes. A route has a start and an end. Each is this route's own local minimum, with the reactants or the products side by side, and their lowest form can lie well under it. A site alone was relaxed once from the clean stack's structure, with no search for lower forms. Against 10 measured activation energies of H₂'s reaction with dangling bonds and of the H's loss, with zero-point terms, HSE06 was 0.35 eV off on average (16% of their size). That missed our marks, but beat predicting no change between like cases. The others' mean misses were: HISS 0.36 eV (17%), r²SCAN 0.39 eV (18%). At the Si and Ge of a channel, its barriers counted from H₂ in the gas were on average 0.33 eV too low (21%), and its energies to free an H atom 0.48 eV too high (18%). Some of the measured barriers count from H₂ dissolved in the oxide, which could move that first error by 0.1 eV (6%) either way. Those are all in Si, SiGe, SiC or SiO₂, and no other material's, passivant's or step's energy was checked. On SiO₂ on Si(001) (model 3): The disorder of so small a cell leaves a built-in field of about 0.5 V/nm in the film, in HSE06, which shifts its levels with depth."}, {"for": ["25%: a vacancy of O, with Si₀.₇₅Ge₀.₂₅"], "about": "Plane-wave PAW DFT, with waves that fade out about a cutoff of 510 eV and end at 561, the one k-point (¼, ¼, ¼) and 0.01 eV of Gaussian smearing. A learned potential proposed each route, and r²SCAN and HSE06 each relaxed its ends and its elastic band, unless a member's note says otherwise. The other hybrids are single points on HSE06's path, and the other functionals on r²SCAN's. Each member has its own lowest route, so the partner atoms can differ, as well as what the series changes. A route has a start and an end. Each is this route's own local minimum, with the reactants or the products side by side, and their lowest form can lie well under it. A site alone was relaxed once from the clean stack's structure, with no search for lower forms. Against 10 measured activation energies of H₂'s reaction with dangling bonds and of the H's loss, with zero-point terms, HSE06 was 0.35 eV off on average (16% of their size). That missed our marks, but beat predicting no change between like cases. The others' mean misses were: HISS 0.36 eV (17%), r²SCAN 0.39 eV (18%). At the Si and Ge of a channel, its barriers counted from H₂ in the gas were on average 0.33 eV too low (21%), and its energies to free an H atom 0.48 eV too high (18%). Some of the measured barriers count from H₂ dissolved in the oxide, which could move that first error by 0.1 eV (6%) either way. Those are all in Si, SiGe, SiC or SiO₂, and no other material's, passivant's or step's energy was checked. On SiO₂ on strained Si₀.₇₅Ge₀.₂₅(001): The disorder of so small a cell leaves a built-in field of about 0.5 V/nm in the film, in HSE06, which shifts its levels with depth. The alloy's order has two planes of pure Si and two of half Ge in turn, which a trend with depth will follow. The three planes beside interface 2 have no Ge."}, {"for": ["50%: a vacancy of O, with Si₀.₅Ge₀.₅"], "about": "Plane-wave PAW DFT, with waves that fade out about a cutoff of 510 eV and end at 561, the one k-point (¼, ¼, ¼) and 0.01 eV of Gaussian smearing. A learned potential proposed each route, and r²SCAN and HSE06 each relaxed its ends and its elastic band, unless a member's note says otherwise. The other hybrids are single points on HSE06's path, and the other functionals on r²SCAN's. Each member has its own lowest route, so the partner atoms can differ, as well as what the series changes. A route has a start and an end. Each is this route's own local minimum, with the reactants or the products side by side, and their lowest form can lie well under it. A site alone was relaxed once from the clean stack's structure, with no search for lower forms. Against 10 measured activation energies of H₂'s reaction with dangling bonds and of the H's loss, with zero-point terms, HSE06 was 0.35 eV off on average (16% of their size). That missed our marks, but beat predicting no change between like cases. The others' mean misses were: HISS 0.36 eV (17%), r²SCAN 0.39 eV (18%). At the Si and Ge of a channel, its barriers counted from H₂ in the gas were on average 0.33 eV too low (21%), and its energies to free an H atom 0.48 eV too high (18%). Some of the measured barriers count from H₂ dissolved in the oxide, which could move that first error by 0.1 eV (6%) either way. Those are all in Si, SiGe, SiC or SiO₂, and no other material's, passivant's or step's energy was checked. On SiO₂ on strained Si₀.₅Ge₀.₅(001): The disorder of so small a cell leaves a built-in field of about 0.5 V/nm in the film, in HSE06, which shifts its levels with depth."}], "members": [{"member": "0%: a vacancy of O, with Si", "note": "In r²SCAN the start lies under 0.03 eV below the top, and so is hardly a minimum.", "HSE06": -1.82, "HISS": -2.09, "LC-ωPBE": -2.2, "r²SCAN": -1.76, "r²SCAN+rVV10": -1.69, "RPBE": -1.23}, {"member": "25%: a vacancy of O, with Si₀.₇₅Ge₀.₂₅", "note": "In HSE06 an atom over 5 Å away moves by over 0.4 Å between the ends, so the energies may include a change in the stack itself. In r²SCAN the start lies under 0.03 eV below the top, and so is hardly a minimum.", "HSE06": -1.74, "HISS": -2.04, "LC-ωPBE": -2.21, "r²SCAN": -1.7, "r²SCAN+rVV10": -1.64, "RPBE": -1.09}, {"member": "50%: a vacancy of O, with Si₀.₅Ge₀.₅", "note": "In r²SCAN the start lies under 0.03 eV below the top, and so is hardly a minimum.", "HSE06": -1.71, "HISS": -2.05, "LC-ωPBE": -2.28, "r²SCAN": -1.7, "r²SCAN+rVV10": -1.65, "RPBE": -1.02}], "agreement": {"margin": 0.05, "all methods": {"on_each_member's_sign": {"agree": 3, "disagree": 0}, "on_each_pair's_order": {"agree": 0, "disagree": 2, "too_close_to_tell": 1}}, "HISS against HSE06": {"on_each_member's_sign": {"agree": 3, "disagree": 0}, "on_each_pair's_order": {"agree": 0, "disagree": 0, "too_close_to_tell": 3}, "mean_difference": -0.303, "mean_absolute_difference_as_percent_of_the_mean_size": 17.3, "mean_absolute_difference_in_changes_between_members_as_percent_of_their_mean_size": 63.6}, "LC-ωPBE against HSE06": {"on_each_member's_sign": {"agree": 3, "disagree": 0}, "on_each_pair's_order": {"agree": 0, "disagree": 1, "too_close_to_tell": 2}, "mean_difference": -0.473, "mean_absolute_difference_as_percent_of_the_mean_size": 26.9, "mean_absolute_difference_in_changes_between_members_as_percent_of_their_mean_size": 172.7}, "r²SCAN against HSE06": {"on_each_member's_sign": {"agree": 3, "disagree": 0}, "on_each_pair's_order": {"agree": 2, "disagree": 0, "too_close_to_tell": 1}, "mean_difference": 0.0367, "mean_absolute_difference_as_percent_of_the_mean_size": 2.1, "mean_absolute_difference_in_changes_between_members_as_percent_of_their_mean_size": 45.5}, "r²SCAN+rVV10 against HSE06": {"on_each_member's_sign": {"agree": 3, "disagree": 0}, "on_each_pair's_order": {"agree": 0, "disagree": 0, "too_close_to_tell": 3}, "mean_difference": 0.0967, "mean_absolute_difference_as_percent_of_the_mean_size": 5.5, "mean_absolute_difference_in_changes_between_members_as_percent_of_their_mean_size": 63.6}, "RPBE against HSE06": {"on_each_member's_sign": {"agree": 3, "disagree": 0}, "on_each_pair's_order": {"agree": 2, "disagree": 0, "too_close_to_tell": 1}, "mean_difference": 0.643, "mean_absolute_difference_as_percent_of_the_mean_size": 36.6, "mean_absolute_difference_in_changes_between_members_as_percent_of_their_mean_size": 90.9}}}, {"quantity": "the top's height over the separated reactants, with the site neutral, any molecule in the gas and any carrier at the band edge of the material that each member names, in eV", "methods_and_checks": [{"for": ["0%: a vacancy of O, with Si"], "about": "Plane-wave PAW DFT, with waves that fade out about a cutoff of 510 eV and end at 561, the one k-point (¼, ¼, ¼) and 0.01 eV of Gaussian smearing. A learned potential proposed each route, and r²SCAN and HSE06 each relaxed its ends and its elastic band, unless a member's note says otherwise. The other hybrids are single points on HSE06's path, and the other functionals on r²SCAN's. Each member has its own lowest route, so the partner atoms can differ, as well as what the series changes. A route has a start and an end. Each is this route's own local minimum, with the reactants or the products side by side, and their lowest form can lie well under it. A site alone was relaxed once from the clean stack's structure, with no search for lower forms. Against 10 measured activation energies of H₂'s reaction with dangling bonds and of the H's loss, with zero-point terms, HSE06 was 0.35 eV off on average (16% of their size). That missed our marks, but beat predicting no change between like cases. The others' mean misses were: HISS 0.36 eV (17%), r²SCAN 0.39 eV (18%). At the Si and Ge of a channel, its barriers counted from H₂ in the gas were on average 0.33 eV too low (21%), and its energies to free an H atom 0.48 eV too high (18%). Some of the measured barriers count from H₂ dissolved in the oxide, which could move that first error by 0.1 eV (6%) either way. Those are all in Si, SiGe, SiC or SiO₂, and no other material's, passivant's or step's energy was checked. On SiO₂ on Si(001) (model 3): The disorder of so small a cell leaves a built-in field of about 0.5 V/nm in the film, in HSE06, which shifts its levels with depth."}, {"for": ["25%: a vacancy of O, with Si₀.₇₅Ge₀.₂₅"], "about": "Plane-wave PAW DFT, with waves that fade out about a cutoff of 510 eV and end at 561, the one k-point (¼, ¼, ¼) and 0.01 eV of Gaussian smearing. A learned potential proposed each route, and r²SCAN and HSE06 each relaxed its ends and its elastic band, unless a member's note says otherwise. The other hybrids are single points on HSE06's path, and the other functionals on r²SCAN's. Each member has its own lowest route, so the partner atoms can differ, as well as what the series changes. A route has a start and an end. Each is this route's own local minimum, with the reactants or the products side by side, and their lowest form can lie well under it. A site alone was relaxed once from the clean stack's structure, with no search for lower forms. Against 10 measured activation energies of H₂'s reaction with dangling bonds and of the H's loss, with zero-point terms, HSE06 was 0.35 eV off on average (16% of their size). That missed our marks, but beat predicting no change between like cases. The others' mean misses were: HISS 0.36 eV (17%), r²SCAN 0.39 eV (18%). At the Si and Ge of a channel, its barriers counted from H₂ in the gas were on average 0.33 eV too low (21%), and its energies to free an H atom 0.48 eV too high (18%). Some of the measured barriers count from H₂ dissolved in the oxide, which could move that first error by 0.1 eV (6%) either way. Those are all in Si, SiGe, SiC or SiO₂, and no other material's, passivant's or step's energy was checked. On SiO₂ on strained Si₀.₇₅Ge₀.₂₅(001): The disorder of so small a cell leaves a built-in field of about 0.5 V/nm in the film, in HSE06, which shifts its levels with depth. The alloy's order has two planes of pure Si and two of half Ge in turn, which a trend with depth will follow. The three planes beside interface 2 have no Ge."}, {"for": ["50%: a vacancy of O, with Si₀.₅Ge₀.₅"], "about": "Plane-wave PAW DFT, with waves that fade out about a cutoff of 510 eV and end at 561, the one k-point (¼, ¼, ¼) and 0.01 eV of Gaussian smearing. A learned potential proposed each route, and r²SCAN and HSE06 each relaxed its ends and its elastic band, unless a member's note says otherwise. The other hybrids are single points on HSE06's path, and the other functionals on r²SCAN's. Each member has its own lowest route, so the partner atoms can differ, as well as what the series changes. A route has a start and an end. Each is this route's own local minimum, with the reactants or the products side by side, and their lowest form can lie well under it. A site alone was relaxed once from the clean stack's structure, with no search for lower forms. Against 10 measured activation energies of H₂'s reaction with dangling bonds and of the H's loss, with zero-point terms, HSE06 was 0.35 eV off on average (16% of their size). That missed our marks, but beat predicting no change between like cases. The others' mean misses were: HISS 0.36 eV (17%), r²SCAN 0.39 eV (18%). At the Si and Ge of a channel, its barriers counted from H₂ in the gas were on average 0.33 eV too low (21%), and its energies to free an H atom 0.48 eV too high (18%). Some of the measured barriers count from H₂ dissolved in the oxide, which could move that first error by 0.1 eV (6%) either way. Those are all in Si, SiGe, SiC or SiO₂, and no other material's, passivant's or step's energy was checked. On SiO₂ on strained Si₀.₅Ge₀.₅(001): The disorder of so small a cell leaves a built-in field of about 0.5 V/nm in the film, in HSE06, which shifts its levels with depth."}], "members": [{"member": "0%: a vacancy of O, with Si", "note": "In r²SCAN the start lies under 0.03 eV below the top, and so is hardly a minimum.", "HSE06": 0.06, "HISS": 0.07, "LC-ωPBE": 0.08, "r²SCAN": -0.09, "r²SCAN+rVV10": -0.16, "RPBE": 0.14}, {"member": "25%: a vacancy of O, with Si₀.₇₅Ge₀.₂₅", "note": "In HSE06 an atom over 5 Å away moves by over 0.4 Å between the ends, so the energies may include a change in the stack itself. In r²SCAN the start lies under 0.03 eV below the top, and so is hardly a minimum.", "HSE06": 0.07, "HISS": 0.07, "LC-ωPBE": 0.08, "r²SCAN": -0.08, "r²SCAN+rVV10": -0.15, "RPBE": 0.15}, {"member": "50%: a vacancy of O, with Si₀.₅Ge₀.₅", "note": "In r²SCAN the start lies under 0.03 eV below the top, and so is hardly a minimum.", "HSE06": 0.07, "HISS": 0.07, "LC-ωPBE": 0.07, "r²SCAN": -0.09, "r²SCAN+rVV10": -0.15, "RPBE": 0.15}], "agreement": {"margin": 0.05, "all methods": {"on_each_member's_sign": {"agree": 0, "disagree": 3}, "on_each_pair's_order": {"agree": 0, "disagree": 0, "too_close_to_tell": 3}}, "HISS against HSE06": {"on_each_member's_sign": {"agree": 3, "disagree": 0}, "on_each_pair's_order": {"agree": 0, "disagree": 0, "too_close_to_tell": 3}, "mean_difference": 0.00333, "mean_absolute_difference_as_percent_of_the_mean_size": 5.0, "mean_absolute_difference_in_changes_between_members_as_percent_of_their_mean_size": null}, "LC-ωPBE against HSE06": {"on_each_member's_sign": {"agree": 3, "disagree": 0}, "on_each_pair's_order": {"agree": 0, "disagree": 0, "too_close_to_tell": 3}, "mean_difference": 0.01, "mean_absolute_difference_as_percent_of_the_mean_size": 15.0, "mean_absolute_difference_in_changes_between_members_as_percent_of_their_mean_size": null}, "r²SCAN against HSE06": {"on_each_member's_sign": {"agree": 0, "disagree": 3}, "on_each_pair's_order": {"agree": 0, "disagree": 0, "too_close_to_tell": 3}, "mean_difference": -0.153, "mean_absolute_difference_as_percent_of_the_mean_size": 230.0, "mean_absolute_difference_in_changes_between_members_as_percent_of_their_mean_size": null}, "r²SCAN+rVV10 against HSE06": {"on_each_member's_sign": {"agree": 0, "disagree": 3}, "on_each_pair's_order": {"agree": 0, "disagree": 0, "too_close_to_tell": 3}, "mean_difference": -0.22, "mean_absolute_difference_as_percent_of_the_mean_size": 330.0, "mean_absolute_difference_in_changes_between_members_as_percent_of_their_mean_size": null}, "RPBE against HSE06": {"on_each_member's_sign": {"agree": 3, "disagree": 0}, "on_each_pair's_order": {"agree": 0, "disagree": 0, "too_close_to_tell": 3}, "mean_difference": 0.08, "mean_absolute_difference_as_percent_of_the_mean_size": 120.0, "mean_absolute_difference_in_changes_between_members_as_percent_of_their_mean_size": null}}}]}